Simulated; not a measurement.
{"formula": "Ag6SnSb", "space_group": "Pmm2", "property": "Mössbauer parameters", "of": {"nucleus": "121Sb"}, "method": {"name": "r²SCAN", "program": "dft", "known_error": "In our tests its isomer shifts missed 16 measured ones by 0.5 mm/s on average, and its quadrupole couplings missed 83 measured ones of various elements, three of them Sb's, by 10% in the median."}, "notes": ["The parameters are for atoms at rest. Velocities are for the γ ray of 37.13 keV. The coupling is eQVzz, for the ground level's tabulated quadrupole moment Q of −543 mb (Stone, IAEA, INDC(NDS)-0833, 2021).", "The isomer shift is against InSb, from the density at the nucleus by a straight line that is fitted to the measured shifts of 16 sites. In our tests that line put InSb itself at +0.47 mm/s, and not at zero. How well it ranks similar crystals hasn't been tested.", "Spin–orbit coupling is left out, which can move the gradients at and beside Sn and Sb. In our tests it moved some heavy elements' by next to nothing, and Bi's in Bi₂Se₃ by over half."], "caution": "Some of these results are doubtful; see the notes after them.", "values": {"sites": {"Sb": {"isomer_shift_mm_per_s": -1.53, "quadrupole_coupling_mm_per_s": 1.34, "Vzz_1e21_V_per_m2": -3.05, "asymmetry": 0.11, "Vzz_axis": "along a"}}}, "structure": {"cell": {"a": 4.804, "b": 6.054, "c": 5.262}, "sites": [["Ag", "1a", 0, 0, 0], ["Ag", "1d", 0.5, 0.5, 0.3505], ["Ag", "2g", 0, 0.2535, 0.5214], ["Ag", "2h", 0.5, 0.2543, 0.8414], ["Sn", "1b", 0, 0.5, 0.0138], ["Sb", "1c", 0.5, 0, 0.3507]], "relaxed_in": "r²SCAN", "starting_structure": "a calculated one from the Materials Project"}, "ground_state": {"method": "r²SCAN", "program": "dft", "energy_above_hull_meV_per_atom": 36, "magnetic_order": "none"}, "notes_on_the_results": {"notes": ["At Sb, a coarser mesh of k-points changes the quadrupole coupling by 0.11 mm/s.", "By Löwdin's projections, Sb's valence shell holds 1.83 s and 3.95 p electrons, of which the p orbital along the axis of Vzz holds 1.34 electrons, and the two across it 1.30 each on average. These counts move charge from anions to cations, so they compare only between sites with like neighbours, and to about 0.03 electron. In our tests an imbalance of under 0.2 electron followed the gradient poorly. In a few test crystals an s electron was worth about −19 mm/s of shift, and a p electron +1."]}, "run_times": {"this_property": ["r²SCAN single point with electric field gradients, 2 runs (8 atoms): 18 s (1,260 k-points) and 40 s (2,600 k-points) on 16 vCPUs (AMD EPYC).", "r²SCAN single point (8 atoms, 588 k-points): 86 s on 4 vCPUs (Intel Xeon).", "Together these used 21 vCPU-minutes."]}}